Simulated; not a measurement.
{"formula": "HfCoAs", "space_group": "Pnma", "property": "shifts of the vibrations at Γ with pressure", "method": {"name": "harmonic modes at Γ, from force constants by perturbation theory in r²SCAN, in cells with 2% less and more volume, with the shape and atoms relaxed", "program": "The DFT code, with our own scripts for the modes and their slopes", "known_error": "In our only test on a metal, Sb, the slope was nearly twice the measured one, while in 14 insulators without moments, half of 62 measured slopes, all under 10 cm⁻¹ per GPa, were met within 0.4."}, "notes": ["A Grüneisen parameter is −d ln ν/d ln V, and a slope is that times the frequency over the bulk modulus, both at zero pressure and 0 K.", "In our tests, two codes' Grüneisen parameters differed by up to 0.15 for lines above 170 cm⁻¹, and mostly by up to 0.4 for those from 90 to 150, and none under 90 was compared. For a line near 90 cm⁻¹ that pressure softens fast, they were −5.9 and −4.4.", "In our tests on 20 non-magnetic metals in r²SCAN, 1.5 times the k-points along each axis changed the highest line's Grüneisen parameter by 3% or less in 18, and by 10 and 14% in the other two.", "The k-points can move a metal's low modes far: in our tests a denser mesh raised one by half in one metal, and made a large imaginary one real in another.", "The values leave out spin–orbit coupling.", "The remaining notes are on the crystal's structure and ground state.", "A real form can lie above another if it is made at high pressure or temperature. DFT can also misrank two forms, as r²SCAN puts rutile above anatase, and hcp Co above bcc.", "r²SCAN puts the magnetic metals Cr, Fe and Co too low in energy beside many of their compounds, so one that has been made can seem unstable, most of all where that element is among its competing phases."], "caution": "Some of these results are doubtful; see the notes after them.", "values": {"highest_mode_slope_cm-1_per_GPa": 2.9, "highest_mode_gruneisen_parameter": 1.93, "least_gruneisen_parameter_of_modes_from_50_cm-1": 1.6, "modes": [{"frequency_cm-1": 91, "symmetry": "B1g", "allowed_in": "Raman", "gruneisen_parameter": 2.1, "slope_cm-1_per_GPa": 1.0, "kinetic_energy_and_motion": "Hf 75%, As 21%"}, {"frequency_cm-1": 103, "symmetry": "Ag", "allowed_in": "Raman", "gruneisen_parameter": 1.9, "slope_cm-1_per_GPa": 1.0, "kinetic_energy_and_motion": "Hf 71%, As 25%"}, {"frequency_cm-1": 109, "symmetry": "Au", "allowed_in": "neither Raman nor infrared", "gruneisen_parameter": 2.7, "slope_cm-1_per_GPa": 1.5, "kinetic_energy_and_motion": "Hf 56%, Co 35%"}, {"frequency_cm-1": 109, "symmetry": "B3u", "allowed_in": "infrared", "gruneisen_parameter": 2.0, "slope_cm-1_per_GPa": 1.1, "kinetic_energy_and_motion": "Hf 79%, Co 16%"}, {"frequency_cm-1": 113, "symmetry": "Ag", "allowed_in": "Raman", "gruneisen_parameter": 1.8, "slope_cm-1_per_GPa": 1.0, "kinetic_energy_and_motion": "Hf 83%"}, {"frequency_cm-1": 118, "symmetry": "B2g", "allowed_in": "Raman", "gruneisen_parameter": 2.0, "slope_cm-1_per_GPa": 1.2, "kinetic_energy_and_motion": "Hf 75%, As 23%"}, {"frequency_cm-1": 122, "symmetry": "B1u", "allowed_in": "infrared", "gruneisen_parameter": 1.6, "slope_cm-1_per_GPa": 1.0, "kinetic_energy_and_motion": "Hf 51%, As 28%, Co 22%"}, {"frequency_cm-1": 134, "symmetry": "B3g", "allowed_in": "Raman", "gruneisen_parameter": 2.0, "slope_cm-1_per_GPa": 1.4, "kinetic_energy_and_motion": "Hf 100%"}, {"frequency_cm-1": 139, "symmetry": "Au", "allowed_in": "neither Raman nor infrared", "gruneisen_parameter": 2.1, "slope_cm-1_per_GPa": 1.5, "kinetic_energy_and_motion": "Hf 44%, Co 38%, As 18%"}, {"frequency_cm-1": 152, "symmetry": "B3u", "allowed_in": "infrared", "gruneisen_parameter": 2.1, "slope_cm-1_per_GPa": 1.7, "kinetic_energy_and_motion": "Co 47%, Hf 36%, As 17%"}, {"frequency_cm-1": 156, "symmetry": "B2g", "allowed_in": "Raman", "gruneisen_parameter": 1.9, "slope_cm-1_per_GPa": 1.5, "kinetic_energy_and_motion": "Hf 99%"}, {"frequency_cm-1": 157, "symmetry": "B2u", "allowed_in": "infrared", "gruneisen_parameter": 2.8, "slope_cm-1_per_GPa": 2.3, "kinetic_energy_and_motion": "Co 63%, Hf 33%"}, {"frequency_cm-1": 160, "symmetry": "B3g", "allowed_in": "Raman", "gruneisen_parameter": 1.9, "slope_cm-1_per_GPa": 1.6, "kinetic_energy_and_motion": "Co 65%, As 35%"}, {"frequency_cm-1": 165, "symmetry": "B1g", "allowed_in": "Raman", "gruneisen_parameter": 2.1, "slope_cm-1_per_GPa": 1.8, "kinetic_energy_and_motion": "Co 70%, Hf 16%"}, {"frequency_cm-1": 167, "symmetry": "B1u", "allowed_in": "infrared", "gruneisen_parameter": 2.6, "slope_cm-1_per_GPa": 2.3, "kinetic_energy_and_motion": "Co 69%, Hf 28%"}, {"frequency_cm-1": 174, "symmetry": "Ag", "allowed_in": "Raman", "gruneisen_parameter": 1.7, "slope_cm-1_per_GPa": 1.5, "kinetic_energy_and_motion": "Co 53%, As 32%"}, {"frequency_cm-1": 180, "symmetry": "B1u", "allowed_in": "infrared", "gruneisen_parameter": 2.02, "slope_cm-1_per_GPa": 1.9, "kinetic_energy_and_motion": "Hf 52%, Co 40%"}, {"frequency_cm-1": 185, "symmetry": "B3u", "allowed_in": "infrared", "gruneisen_parameter": 2.73, "slope_cm-1_per_GPa": 2.6, "kinetic_energy_and_motion": "Co 73%; stretches Co–As"}, {"frequency_cm-1": 186, "symmetry": "B2g", "allowed_in": "Raman", "gruneisen_parameter": 2.27, "slope_cm-1_per_GPa": 2.2, "kinetic_energy_and_motion": "Co 87%"}, {"frequency_cm-1": 196, "symmetry": "Ag", "allowed_in": "Raman", "gruneisen_parameter": 2.09, "slope_cm-1_per_GPa": 2.1, "kinetic_energy_and_motion": "Co 86%"}, {"frequency_cm-1": 198, "symmetry": "B2g", "allowed_in": "Raman", "gruneisen_parameter": 2.21, "slope_cm-1_per_GPa": 2.3, "kinetic_energy_and_motion": "Co 87%; stretches Co–As"}, {"frequency_cm-1": 225, "symmetry": "B3u", "allowed_in": "infrared", "gruneisen_parameter": 2.16, "slope_cm-1_per_GPa": 2.5, "kinetic_energy_and_motion": "As 74%, Co 22%; stretches Co–As"}, {"frequency_cm-1": 241, "symmetry": "B1u", "allowed_in": "infrared", "gruneisen_parameter": 2.04, "slope_cm-1_per_GPa": 2.5, "kinetic_energy_and_motion": "As 66%, Co 28%; stretches Co–As"}, {"frequency_cm-1": 243, "symmetry": "B2g", "allowed_in": "Raman", "gruneisen_parameter": 1.92, "slope_cm-1_per_GPa": 2.4, "kinetic_energy_and_motion": "As 72%, Hf 21%; stretches Co–As"}, {"frequency_cm-1": 246, "symmetry": "Ag", "allowed_in": "Raman", "gruneisen_parameter": 2.34, "slope_cm-1_per_GPa": 3.0, "kinetic_energy_and_motion": "As 51%, Co 45%; stretches Co–As"}, {"frequency_cm-1": 250, "symmetry": "B2g", "allowed_in": "Raman", "gruneisen_parameter": 1.77, "slope_cm-1_per_GPa": 2.3, "kinetic_energy_and_motion": "As 84%, Co 16%; stretches Co–As"}, {"frequency_cm-1": 259, "symmetry": "Ag", "allowed_in": "Raman", "gruneisen_parameter": 1.85, "slope_cm-1_per_GPa": 2.5, "kinetic_energy_and_motion": "As 74%, Hf 16%; stretches Co–As"}, {"frequency_cm-1": 263, "symmetry": "B3u", "allowed_in": "infrared", "gruneisen_parameter": 1.69, "slope_cm-1_per_GPa": 2.3, "kinetic_energy_and_motion": "As 67%, Co 23%; stretches Co–As"}, {"frequency_cm-1": 265, "symmetry": "Au", "allowed_in": "neither Raman nor infrared", "gruneisen_parameter": 1.95, "slope_cm-1_per_GPa": 2.7, "kinetic_energy_and_motion": "As 73%, Co 26%; stretches Co–As"}, {"frequency_cm-1": 267, "symmetry": "B1u", "allowed_in": "infrared", "gruneisen_parameter": 1.79, "slope_cm-1_per_GPa": 2.5, "kinetic_energy_and_motion": "As 72%, Co 21%; stretches Co–As"}, {"frequency_cm-1": 269, "symmetry": "B2u", "allowed_in": "infrared", "gruneisen_parameter": 1.9, "slope_cm-1_per_GPa": 2.6, "kinetic_energy_and_motion": "As 72%, Co 18%; stretches Co–As"}, {"frequency_cm-1": 275, "symmetry": "B3g", "allowed_in": "Raman", "gruneisen_parameter": 1.96, "slope_cm-1_per_GPa": 2.8, "kinetic_energy_and_motion": "As 64%, Co 35%; stretches Co–As"}, {"frequency_cm-1": 286, "symmetry": "B1g", "allowed_in": "Raman", "gruneisen_parameter": 1.93, "slope_cm-1_per_GPa": 2.9, "kinetic_energy_and_motion": "As 65%, Co 26%; stretches Co–As"}], "bulk_modulus_GPa": 194, "percent_change_of_axes_for_1_percent_of_volume": {"a": 0.36, "b": 0.31, "c": 0.32}}, "structure": {"cell": {"a": 6.431, "b": 3.797, "c": 7.195}, "sites": [["Hf", "4c", 0.0193, 0.25, 0.1875], ["Co", "4c", 0.1377, 0.25, 0.5637], ["As", "4c", 0.2683, 0.25, 0.8849]], "relaxed_in": "r²SCAN", "starting_structure": "a calculated one from the Materials Project"}, "ground_state": {"method": "r²SCAN", "program": "dft", "energy_above_hull_meV_per_atom": 46, "magnetic_order": "none"}, "notes_on_the_results": {"notes": ["If it's really a metal, free electrons largely hide the infrared lines.", "A separate calculation of its harmonic spectrum, by frozen waves, found no imaginary mode at its own wavevectors.", "The remaining notes are on the crystal's structure and ground state.", "The crystal lies 46 meV per atom above another structure of this formula, one from Alexandria in space group F-43m.", "The ground state's bands, in r²SCAN, touch or overlap only slightly, and that functional can close a real gap."]}, "run_times": {"this_property": ["r²SCAN relaxation in a fixed cell, 6 runs (12 atoms, 224 k-points): from 7 s (2 steps) to 33 s (4 steps) on 16 vCPUs, summing to 2.2 min.", "r²SCAN DFPT Γ-point phonons with their ground state, 3 runs (12 atoms, 500 k-points): 42 to 74 min each on 16 vCPUs, summing to 3.0 h.", "Together these used 48 vCPU-hours."]}}